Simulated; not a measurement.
{"formula": "SiO2", "space_group": "C2/c", "property": "point defect", "of": {"defect": "N on O's site", "site": ["O", "8f", 0.209, 0.4617, 0.977]}, "method": {"name": "r²SCAN supercell at one k-point, searched from several starting structures in PBEsol, corrected for its size, and set against HSE06's band edges", "program": "VASP 6.6.1, with our DFT code for the band edges and the permittivity, and pydefect 0.10.1 for the correction", "known_error": "Twenty-four acceptors' levels were 0.26 eV from measured ones on average, and mostly too deep; formation energies were 0.5 eV off for Schottky and Frenkel pairs, nearly all in halides, and a like calculation of neutral oxygen vacancies was 0.8 eV off."}, "notes": ["Each charge's spin was chosen at a k-point that splits degenerate levels, and in PBEsol unless another came close there, so a higher one may be the true one. Only the nearest neighbours are listed, so longer bonds may be left out. HSE06 often makes so wide a gap too narrow, by a few tenths of an eV or, in the widest, by over 2 eV, so levels may lie further from one edge or both than is given, and one just inside the true gap may be missed. The edges' error also passes into the formation energies of charged states, and of those with a shallow or localised carrier.", "The remaining notes are on the crystal's structure and ground state.", "The measured crystal that matches it was made under high pressure, and may be only metastable at normal pressure.", "A real form can lie above another if it is made at high pressure or temperature. DFT can also misrank two forms, as r²SCAN puts rutile above anatase, and hcp Co above bcc.", "The gap in r²SCAN is typically 20 to 30% too narrow, by our tests."], "caution": "The crystal's structure or ground state is in some doubt; see the notes after the results.", "structure": {"cell": {"a": 7.148, "b": 12.396, "c": 7.134, "beta": 119.56}, "sites": [["Si", "8f", 0.1822, 0.1415, 0.0725], ["Si", "8f", 0.216, 0.4081, 0.4588], ["O", "4c", 0.25, 0.25, 0], ["O", "4e", 0, 0.3659, 0.25], ["O", "8f", 0.0759, 0.1261, 0.5606], ["O", "8f", 0.209, 0.4617, 0.977], ["O", "8f", 0.2343, 0.3536, 0.6721]], "relaxed_in": "r²SCAN", "starting_structure": "a measured one from the Crystallography Open Database"}, "values": {"host_band_gap_eV": 7.71, "stable_charges": [1, 0, -1], "transition_levels": [{"charges": "+1/0", "above_valence_band_eV": 1.35, "below_conduction_band_eV": 6.36}, {"charges": "0/-1", "above_valence_band_eV": 3.58, "below_conduction_band_eV": 4.12}], "formation_energy_with_fermi_level_at_valence_band_top_eV": {"+1": 1.18, "0": 2.53, "-1": 6.11}, "formation_energy_with_fermi_level_in_mid_gap_eV": 2.26, "growth_for_these_energies": {"favours_the_defect": "most", "chemical_potentials_from_elements_at_0_K_eV": {"N": -1.03, "O": -3.65}, "in_equilibrium_with": ["N₂ gas at 1000 K and 1 bar", "solid Si₂ON₂ from the Materials Project"]}, "unpaired_electrons": {"+1": 2, "0": 1, "-1": 0}, "capture_of_a_carrier": {"charge_before": 0, "captures": "electron", "zero_phonon_line_eV": 4.12, "relaxation_energy_eV": 1.33, "mean_phonon_energy_meV": 100, "huang_rhys_factor": 13.3, "classical_barrier_to_nonradiative_capture_eV": 1.47, "emission_peak_if_radiative_eV": 2.79, "emission_width_at_300_K_eV": 0.88}}, "ground_state": {"method": "r²SCAN", "program": "our DFT code", "energy_above_hull_meV_per_atom": 14, "magnetic_order": "none"}, "notes_on_the_results": {"notes": ["Charges from +1 to −1 were calculated, in a supercell of 96 atoms whose images lie 11.3 Å apart. There, at one mean-value k-point, away from Γ, VASP relaxed twelve defect structures with PBEsol, and then, with r²SCAN, the best at each charge that the defect held. A relaxation stops, often at its first step in the second functional, once it is predicted to gain under 4 meV more in the first or 8 meV in the second, and that gain is counted. One that runs out of steps may have up to 50 meV left. The size correction (after Kumagai and Oba) uses a static permittivity of 5.0 to 5.2 by axis. Of three sites it is on the one that is lowest at a charge of −1, by 0.07 and 0.24 eV in PBEsol. Its other charges were started only there, and on another site its levels may differ. Of the five sites that O has, only three were calculated.", "Aligned by the mean electrostatic potential, HSE06's valence-band top lies 0.88 eV below r²SCAN's, and its conduction-band bottom 0.29 eV above r²SCAN's, whose gap is 6.53 eV with the supercell's settings. Unless it is said below, a deep level stays put while those edges move, so its depth changes by that edge's shift.", "At a charge of −1, it has 2 Si at 1.62 Å, where O had 2 Si at 1.62 Å. At a charge of 0, with one unpaired electron and 80% of the atoms' spin on one N, it has 2 Si at 1.71 Å, where O had 2 Si at 1.62 Å. At a charge of +1, with two unpaired electrons and 73% of the atoms' spin on one N, it has 2 Si at 1.78 Å, where O had 2 Si at 1.62 Å.", "At a charge of 0 the defect can capture an electron from the conduction-band bottom, which frees 4.12 eV. The atoms then move, by 1.5 amu^½ Å in mass-weighted distance, and give 1.33 eV to phonons, so the emission peaks at 2.79 eV. Of that relaxation, 0.39 eV is the correction for the cell's size, mostly for the ions' polarisation beyond it. The motion and its forces are only those within the cell. By the forces that set off that motion, the phonons' mean energy is 100 meV, and so the Huang–Rhys factor is 13. That makes the band 0.86 eV wide at half its height in the cold, and 0.88 eV at 300 K. The two states' parabolas cross 1.5 eV up, which is the classical barrier to capture without light. Any error in HSE06's gap passes into these energies. Stiff modes rule the phonons' mean energy, so the Huang–Rhys factor is a lower bound. In our tests in GaN, this method's emission peaks were 0.15 to 0.9 eV too low.", "N₂ and O₂ are taken as no richer than at 1000 K and 1 bar, and all else is at 0 K. With the Fermi level less than 1.60 eV below the conduction-band bottom its energy is below zero, so it would form until it had pushed the Fermi level back.", "The remaining notes are on the crystal's structure and ground state.", "The crystal lies 14 meV per atom above another structure of this formula, a measured one (COD 9005017) in space group P3_221."]}, "run_times": {"this_property": ["Our DFT code, r²SCAN single point (24 atoms, 40 k-points): 9 s on 4 vCPUs (Intel Xeon Platinum 8488C).", "Our DFT code, HSE06 single point with band energies (24 atoms, 3×3×3 k-mesh, bands at 1 k-point): 50 s on 16 vCPUs (Intel Xeon).", "Our DFT code, r²SCAN single point with band energies (24 atoms, 4×4×4 k-mesh, bands at 4 k-points): 15 s on 4 vCPUs (Intel Xeon 6975P-C).", "Our DFT code, r²SCAN DFPT Γ-point phonons, permittivity and Born charges with their ground state (24 atoms, 40 k-points, further k-points of its own for the field's response): 2.4 min on 4 vCPUs (Intel Xeon 6975P-C).", "pydefect, finite-size charge corrections, 13 runs: 2 to 3 s each on 4 vCPUs, summing to 33 s.", "Its runs, timed or not, include those on the perfect crystal, and any on an element, but not those behind its hull of competing phases."]}}